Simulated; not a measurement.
{"material": "amorphous Si₇₂Ba₂₈ oxide", "family": "silicate glasses and oxynitrides", "design": {"base": "Si", "second": "Ba", "second_percent": 28, "third": null, "third_percent": 0, "fourth": null, "fourth_percent": 0, "nitrogen": 0}, "nominal_atomic_percent": {"Ba": 10.29, "O": 63.24, "Si": 26.47}, "method": "The learned potential PET-MAD-S 1.6 cooled 6 melts of about 98 atoms (starting temperature 3900 to 4300 K) at 86 to 95 K/ps, with its pressure corrected to DFT's, to 45% of their starting temperature, and then to 300 K in a few ps. r²SCAN+rVV10 then relaxed each glass's atoms and volume at 0 K. Springs kept the hot anions from pairing. So fast a quench leaves more disorder than a real glass has, and the composition may really crystallise or unmix. VASP then calculated the cells in r²SCAN+rVV10 at one k-point, without spin. A cell counts as relaxed if no force is over 0.15 eV/Å. A learned potential proposes how the ions follow a strain or a field, and directions in which it slides are pinned. That can leave one cell's modulus a fifth too high. The moduli are Voigt's averages, an upper bound. Neighbours are counted within 1.32 times the cation's usual distance to its three nearest anions, and their means are over the cations. The mean bond length averages each kind of bond's median. The formation energy is from the elements' crystals and molecules, whose runs had their own cutoff and k-meshes, with no correction. The electrons' responses are plain r²SCAN's. The spectrum is of independent electrons on a finer mesh, with the empty bands raised by HSE06's shift. Tauc's line is fitted where α is 30,000 to 200,000 per cm, and no gap is given where it ends well below the cells' lowest transitions. The index is at 633 nm, from ε∞ in a finite field, with that spectrum's dispersion.", "check_against_measurements": {"summary": "Against measurements on dense films and bulk glasses of oxides and oxynitrides, this method's mean error, and its root-mean-square error in a change, were: density 1% low and 5% (45 cases); Young's modulus 18% low and 21% (29 cases); index 1% high and 3% (34 cases); dielectric constant κ 3% low and 37% (76 cases); Tauc gap 13% low and 23% (31 cases, and 1 with no value). Over amorphous materials of all sorts, they were 1% high and 2% for 50 bond lengths, and 1% high and 13% for 53 coordination numbers. No formation energy or thermal conductivity was compared.", "properties": {"density": {"bar": "met", "least_change_taken_as_resolved": "12%"}, "Young's modulus": {"bar": "missed, with an error in a change of 21% (23% among films), against a bar of 11% and 64% for predicting no change", "least_change_taken_as_resolved": "26%"}, "refractive index": {"bar": "missed, with an error in a change of 4.1% among films, against a bar of 3.5% and 19% for predicting no change", "least_change_taken_as_resolved": "7%"}, "dielectric constant κ": {"bar": "missed, with an error in a change of 37% (45% among films), against a bar of 15% and 90% for predicting no change", "least_change_taken_as_resolved": "57%"}, "Tauc gap": {"bar": "missed, with an error in a change of 23%, against a bar of 9% and 39% for predicting no change", "least_change_taken_as_resolved": "26%"}, "mean bond length": {"bar": "missed, with an error in a change of 2.7% among films, against a bar of 2% and 22% for predicting no change", "least_change_taken_as_resolved": "4%"}, "mean coordination number": {"bar": "missed, with an error in a change of 13% (15% among films), against a bar of 10% and 69% for predicting no change", "least_change_taken_as_resolved": "17%"}}}, "density_g_per_cm3": {"mean": 3.474, "standard_error": 0.027, "cells": 6}, "youngs_modulus_gpa": {"mean": 58.586, "standard_error": 2.141, "cells": 6}, "refractive_index": {"mean": 1.605, "standard_error": 0.004, "cells": 4}, "static_dielectric_constant": {"mean": 7.713, "standard_error": 0.102, "cells": 4}, "tauc_gap_ev": {"mean": 6.363, "standard_error": 0.095, "cells": 4}, "mean_coordination": {"mean": 5.005, "standard_error": 0.032, "cells": 6}, "mean_bond_length_angstrom": {"mean": 2.137, "standard_error": 0.005, "cells": 6}, "formation_energy_ev_per_atom": {"mean": -3.102, "standard_error": 0.008, "cells": 6}, "reuss_lower_bound_on_youngs_modulus_gpa": 52.179, "neighbours": {"Ba": {"O": {"number": 7.508, "median_distance_angstrom": 2.834}}, "O": {"Ba": {"number": 1.228, "median_distance_angstrom": 2.834}, "Si": {"number": 1.684, "median_distance_angstrom": 1.629}}, "Si": {"O": {"number": 4.026, "median_distance_angstrom": 1.629}}}, "spectrum": {"note": "Near and below the gap it includes the defect states that so fast a quench leaves.", "photon_energy_ev": [5.4, 5.9, 6.4, 6.9, 7.4, 7.9, 8.4, 8.9, 9.4], "epsilon_2": [0.002, 0.009, 0.046, 0.124, 0.266, 0.523, 0.93, 1.367, 1.716]}, "notes_on_the_results": {"remarks": ["HSE06's highest filled and lowest empty levels at Γ, which may be a defect's, lie 5.36, 5.38, 5.49, 5.52 eV apart in the cells. It puts the six levels on each side of the gap 1.10 eV further apart, on average, than r²SCAN does.", "Tauc's line is fitted to the cells' mean r²SCAN spectrum of independent electrons, raised by that much, where α is 30,000 to 200,000 cm⁻¹. α first reaches 10,000 cm⁻¹ at 6.50 eV and 100,000 cm⁻¹ at 7.85 eV.", "The cells' own indices are 1.604, 1.595, 1.615, 1.606, and those cells' mean density is 3.474 g/cm³."]}, "run_times": ["melt and quench on the learned potential PET-MAD-S 1.6 (with VASP's single points, to correct its pressure), 6 runs (98 to 100 atoms): 3,159 to 8,072 s each on 4 vCPUs (AMD EPYC, Intel Xeon).", "r²SCAN+rVV10 relaxation in VASP, 6 runs (98 to 100 atoms): 298 to 670 s each on 16 vCPUs (AMD EPYC, Intel Xeon).", "r²SCAN response to a field in VASP, 4 runs (98 atoms): 620 to 1,410 s each on 16 vCPUs (AMD EPYC).", "r²SCAN+rVV10 force constants in VASP, 4 runs (98 atoms): 402 to 531 s each on 16 vCPUs (AMD EPYC, Intel Xeon).", "r²SCAN+rVV10 elastic constants in VASP, 6 runs (98 to 100 atoms): 745 to 1,050 s each on 16 vCPUs (AMD EPYC, Intel Xeon).", "HSE06 levels in VASP, 4 runs (98 atoms): 146 to 224 s each on 16 vCPUs (AMD EPYC, Intel Xeon).", "r²SCAN optical spectrum in VASP, 4 runs (98 atoms): 459 to 908 s each on 16 vCPUs (AMD EPYC)."]}